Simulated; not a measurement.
{"formula": "Ca3Mg2Al9", "space_group": "Immm", "property": "Bader charges", "method": {"name": "r²SCAN, with Bader's analysis of the density", "program": "our DFT code", "known_error": "In our tests on over 100 crystals, our DFT code's and VASP's mean charges of an element differed by 0.01 e in the median, and by about 0.3 e at most, in perchlorates, where our DFT code's match a calculation with all the electrons."}, "notes": ["Sites are numbered by element in the order of the structure's list, and are given only where an element's atoms differ by 0.05 e or more.", "A Bader charge is not an oxidation state: in a salt it's usually smaller, and in an alloy it also counts how the atoms share the space.", "Our own script averages the atoms' charges, and gives any maximum of the density on a bond between two like atoms of a non-metal or metalloid to those atoms.", "Electrons between the atoms, as in an electride, count as an atom's unless the density has a maximum there."], "values": {"mean_charges_e": {"Ca": 1.32, "Mg": 1.46, "Al": -0.76}, "charges_of_unlike_sites_e": {"Al1": -1.2, "Al2": -0.7, "Al3": -0.72}, "mean_basin_volumes_Å3": {"Ca": 14.7, "Mg": 7.2, "Al": 26.6}}, "structure": {"cell": {"a": 4.485, "b": 9.906, "c": 13.411}, "sites": [["Ca", "2a", 0, 0, 0], ["Ca", "4i", 0, 0, 0.2986], ["Mg", "4h", 0, 0.1881, 0.5], ["Al", "2d", 0.5, 0, 0.5], ["Al", "8l", 0, 0.2795, 0.1446], ["Al", "8l", 0, 0.3665, 0.3385]], "relaxed_in": "r²SCAN", "starting_structure": "a calculated one from the Alexandria database"}, "ground_state": {"method": "r²SCAN", "program": "our DFT code", "energy_above_hull_meV_per_atom": 24, "magnetic_order": "none"}, "run_times": {"this_property": ["Our DFT code, r²SCAN single point with Bader charges (14 atoms, 288 k-points): 11 s on 16 vCPUs (AMD EPYC)."]}}